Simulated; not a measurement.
{"formula": "Cs5HgBi2", "space_group": "C2/c", "property": "orbital make-up of the electronic states", "method": {"name": "r²SCAN+rVV10, with Löwdin's projections of the states", "program": "our DFT code", "known_error": "In our tests on 61 crystals, our DFT code and VASP agreed within 0.05 eV on a centre and 1 point on a share nine times in ten, but another choice of orbitals often changes a share by 10 to 60% of itself, and typically moves a centre by 0.1 eV, or by 0.3 for an early metal's d and 0.7 for a metal's p."}, "notes": ["Our DFT code projects the states on free atoms' orbitals, made orthogonal by Löwdin's method, and our own script averages over energy, so counts and shares are approximate.", "A shell's centre is the mean energy of the middle 80% of its filled states, over all its element's atoms, and its marks are the means around their 10% and 90% points. Its count includes its share of the bonds, so a formally empty shell has one too.", "Energies are from the valence-band top, and states are counted down to −17 eV. A shell may have gaps between its marks, so its centre is a mean and needn't be a level. Weight in a distant band can pull a mark far out, and the centre too.", "The shares of the highest filled and the lowest empty state are means over any states that are degenerate with them. Those within 0.3 eV can differ, since a flatter band nearby can outweigh that state.", "The empty d shell of Cs isn't projected on, so the other atoms' shares take in part of that weight.", "These states are calculated without spin–orbit coupling, which would split Bi 6p, Cs 5p and Hg 5d, and could mix or swap the make-up of the band edges.", "The remaining notes are on the crystal's structure and ground state.", "The ground state's band edges weren't searched for again with spin–orbit coupling, so its gap with that may be too wide. The ground state's two gaps alone don't show whether spin–orbit coupling has inverted the bands.", "Without spin–orbit coupling, the gap in r²SCAN+rVV10 of a compound of Pb, Bi or Po can be far wider than the real one, as it is in PbTe and Bi₂Te₃.", "r²SCAN+rVV10 can choose the wrong magnetic order, or give one to a crystal that really has none."], "caution": "Some of these results are doubtful; see the notes after them.", "structure": {"cell": {"a": 6.96, "b": 11.208, "c": 21.769, "beta": 99.08}, "sites": [["Cs", "4e", 0, 0.1438, 0.25], ["Cs", "8f", 0.0312, 0.1782, 0.0543], ["Cs", "8f", 0.06, 0.5008, 0.647], ["Hg", "4e", 0, 0.7712, 0.25], ["Bi", "8f", 0.0646, 0.1543, 0.6262]], "relaxed_in": "r²SCAN+rVV10", "starting_structure": "a calculated one from the Alexandria database"}, "values": {"filled_shells": {"Cs 5p": {"electrons_per_atom": 6.0, "centre_eV": -10.6, "lower_mark_eV": -11.1, "upper_mark_eV": -10.2}, "Hg 5d": {"electrons_per_atom": 10.0, "centre_eV": -7.45, "lower_mark_eV": -7.5, "upper_mark_eV": -7.4}, "Bi 6s": {"electrons_per_atom": 1.9, "centre_eV": -10.23, "lower_mark_eV": -11.2, "upper_mark_eV": -8.5}, "Bi 6p": {"electrons_per_atom": 4.6, "centre_eV": -1.32, "lower_mark_eV": -3.0, "upper_mark_eV": -0.8}}, "shares_within_0.3_eV_of_the_valence_band_top_percent": {"Bi 6p": 44, "Bi 6s": 2, "Hg 5d": 1, "the rest": 53}, "shares_within_0.3_eV_of_the_conduction_band_bottom_percent": {"Bi 6p": 34, "Bi 6s": 2, "Hg 5d": 1, "the rest": 63}, "shares_of_the_highest_filled_state_percent": {"Bi 6p": 45, "Bi 6s": 2, "Hg 5d": 1, "the rest": 52}, "shares_of_the_lowest_empty_state_percent": {"Bi 6p": 23, "Bi 6s": 2, "Hg 5d": 1, "the rest": 74}}, "ground_state": {"method": "r²SCAN+rVV10", "program": "our DFT code", "energy_above_hull_meV_per_atom": 48, "magnetic_order": "antiferromagnetic"}, "notes_on_the_results": {"notes": ["The highest energy at which Cs 5p holds most of the states is −9.95 eV, with no empty range between that and the next filled states.", "The rest of the states lies in shells that aren't named, such as most elements' outer s, or in no orbital, as between the atoms. At the valence-band top and conduction-band bottom it is so large that the named shells are a poor description. Most metals' empty p shells aren't projected on, so their neighbours' counts and shares take in part of that weight.", "The remaining notes are on the crystal's structure and ground state.", "The crystal's relaxation moved far from the starting structure."]}, "run_times": {"this_property": ["Our DFT code, r²SCAN+rVV10 single point with density of states (32 atoms, 45 k-points, 120-point k-mesh for the density of states, spin-polarised): 23 min on 16 vCPUs (Intel Xeon)."]}}